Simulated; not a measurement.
{"formula": "KTbS2", "space_group": "R-3m", "property": "point defect", "of": {"defect": "P on S's site"}, "method": {"name": "HSE06 supercell at one k-point, with the atoms held where r²SCAN+rVV10 left them after a search in PBEsol, and corrected for its size", "program": "VASP 6.6.1, with our DFT code for the band gap and the permittivities, and pydefect 0.10.1 for the correction", "known_error": "Only two deep acceptors' levels were checked, which were 0.06 and 0.13 eV deeper than measured; it binds localised holes less deeply than our study in r²SCAN, by up to 2 eV in the widest gaps."}, "notes": ["Charges from +3 to −1 were calculated, in a supercell of 48 atoms whose images lie 11.1 Å apart. There, at one mean-value k-point, away from Γ, VASP relaxed 18 defect structures with PBEsol, and then, with r²SCAN+rVV10, the best at each charge that the defect held. A relaxation stops, often at its first step in the second functional, once it is predicted to gain under 4 meV more in the first or 8 meV in the second, and that gain is counted. One that runs out of steps may have up to 50 meV left. The size correction (after Kumagai and Oba) uses a static permittivity of 7.0 to 13.4 by axis.", "Only the nearest neighbours are listed, so longer bonds may be left out.", "The remaining notes are on the crystal's structure and ground state.", "Tb is calculated as trivalent, with its 4f electrons held in the core, so their moment and levels are left out. Its PAW file is pslibrary's, regenerated with an added f projector that was set by agreement with VASP.", "The gap in r²SCAN+rVV10 is usually too narrow, but the 4f levels that are left out, above all Pr's and Tb's, can really lie inside a wide gap, and make the real one narrower still."], "caution": "Some of these results are doubtful; see the notes after them.", "structure": {"cell": {"a": 4.037, "c": 21.801}, "sites": [["K", "3a", 0, 0, 0], ["Tb", "3b", 0, 0, 0.5], ["S", "6c", 0, 0, 0.2351]], "relaxed_in": "r²SCAN+rVV10", "starting_structure": "a measured one from the Crystallography Open Database"}, "values": {"host_band_gap_eV": 3.2, "stable_charges": [3, 1, 0, -1], "further_charges_may_be_stable": true, "transition_levels": [{"charges": "+3/+1", "above_valence_band_eV": 0.71, "below_conduction_band_eV": 2.48}, {"charges": "+1/0", "above_valence_band_eV": 1.12, "below_conduction_band_eV": 2.08}, {"charges": "0/-1", "above_valence_band_eV": 1.29, "below_conduction_band_eV": 1.91}]}, "ground_state": {"method": "r²SCAN+rVV10", "program": "our DFT code", "energy_above_hull_meV_per_atom": 0, "magnetic_order_without_4f_moments": "none"}, "notes_on_the_results": {"notes": ["VASP then ran HSE06 on six of the defect's structures and on the perfect cell, with the atoms held. Those are the states that were stable in r²SCAN or might become so, and the hybrid hasn't tested any other charge. The valence-band top is the perfect cell's highest level, moved by r²SCAN's step from its k-point to the true top, and the gap of 3.2 eV is HSE06's by our DFT code. The 4f electrons of Tb are held in the core, so any band edge, level or trapping that they would bring is left out.", "As the Fermi level rises through the gap, the defect's charge goes from +3 to +1, then 0, then −1. (+3/+1) lies 0.71 eV above the valence-band top and 2.48 eV below the conduction-band bottom. It takes more than one electron at once, but there the charge +2 lies 0.06 eV higher, so near that a negative U isn't shown. (+1/0) lies 1.12 eV above the valence-band top and 2.08 eV below the conduction-band bottom. (0/−1) lies 1.29 eV above the valence-band top and 1.91 eV below the conduction-band bottom.", "Counting from the valence-band top, the study from r²SCAN+rVV10's energies, in the same gap, has (+3/+2) at 0.52 eV; (+2/0) unsettled at 0.60 eV; (0/−1) at 1.49 eV. That study's energy at a charge of 0 isn't plain r²SCAN's, whose self-interaction tends to spread a carrier. The trapped hole's energy is taken from its orbital, as calculated in the same structure without that carrier.", "At a charge of −1, it has 3 Tb at 2.71 Å and 3 K at 3.15 Å, where S had 3 Tb at 2.77 Å and 3 K at 3.17 Å. At a charge of 0, with one unpaired electron and 56% of the atoms' spin on one P, it has 3 Tb at 2.82 to 2.85 Å and 3 K at 3.17 to 3.21 Å, where S had 3 Tb at 2.77 Å and 3 K at 3.17 Å. At a charge of +1, it has 1 S at 2.27 Å, 3 Tb at 2.72 to 2.93 Å and 1 K at 3.25 Å, where S had 3 Tb at 2.77 Å and 3 K at 3.17 Å (of which 2 K are now 3.64 to 3.67 Å away), and lies 0.6 Å off the site, and one S atom has moved 0.9 Å towards the defect's site. At a charge of +3, it has 2 S at 2.17 Å and 3 Tb at 2.59 to 2.93 Å, where S had 3 Tb at 2.77 Å and 3 K at 3.17 Å (of which 3 K are now 4.11 to 4.57 Å away), and lies 1.4 Å off the site, and one Tb atom has moved 0.8 Å away from the defect's site.", "With self-interaction taken out, the study in r²SCAN traps a hole 1.49 eV from the valence-band top, at a charge of 0. Methods can differ by half an eV or more on such a carrier, even on one structure.", "The charge 0 is stable by only 0.08 eV, which is within this method's error, so it may not be stable at all. HSE06 often makes so wide a gap too narrow, by a few tenths of an eV or, in the widest, by over 2 eV, so levels may lie further from one edge or both than is given, and one just inside the true gap may be missed."]}, "run_times": {"this_property": ["Our DFT code, r²SCAN single point, 2 runs (4 atoms): 6 s (108 k-points) and 8 s (400 k-points) on 4 vCPUs (AMD EPYC).", "Our DFT code, r²SCAN single point with band energies, 3 runs (4 atoms): from 5 s (108 k-points, bands at 8 k-points) to 7 s (196 k-points, bands at 4 k-points) on 4 vCPUs (AMD EPYC), summing to 19 s.", "Our DFT code, HSE06 single point (4 atoms, 108 k-points): 12 s on 16 vCPUs (AMD EPYC).", "Our DFT code, r²SCAN DFPT Γ-point phonons, permittivity and Born charges with their ground state (4 atoms, 108 k-points, 256-point k-mesh for the field's response in a reduced basis, 400-point k-mesh for the sum of the electric susceptibility): 2.7 min on 4 vCPUs (AMD EPYC).", "pydefect, finite-size charge corrections, 29 runs: 2 to 3 s each on 4 vCPUs, summing to 68 s.", "Its runs, timed or not, include those on the perfect crystal, and the semilocal search for the defect's structures."]}}